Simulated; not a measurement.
{"conductor": "Rh (fcc)", "boundary": "Σ9 (221)[1-10] symmetric tilt boundary", "disorientation_deg": 38.9, "guest": "N", "series": ["The resistance that guests add to the Σ9 (221)[1-10] symmetric tilt boundary of Rh (fcc)", "The resistance that N adds to conductors' grain boundaries"], "method": "Landauer transmission at zero bias between two semi-infinite perfect crystals, from plane-wave PAW DFT in our DFT code, in r²SCAN, PBEsol and LAK (the meta-GGA of Lebeda, Aschebrock and Kümmel), all on one structure. The junction's potential comes from a slab of 79 atoms, with about 15 Å or more of each crystal, k-points that span 38 Å or more, a Gaussian smearing of 0.1 eV and no search for lower electronic states. Each crystal's potential comes from a bulk run of its own. The plane waves fade out smoothly around 510 eV in r²SCAN, 480 eV in PBEsol and 570 eV in LAK. The conductance per area, G, is averaged over the electrons' energies at 300 K, with the atoms at rest, and is summed over 838 inequivalent k-points in r²SCAN, which the program refined. With G₁ and G₂ the perfect crystals' ballistic conductances, the specific resistance is 1/G − (1/G₁ + 1/G₂)/2, a formula that takes the arriving electrons' directions to be randomised. 1 fΩ m² is 10⁻¹⁵ Ω m². Those sizes and methods are of the cell with 4.62 guests per nm². The clean boundary has the same cutoffs, in its own repeat.", "structure_found_by": "The clean boundary is flat, ordered and at 0 K. 1,850 trials on interatomic potentials, ranked by the learned potential PET-MAD, proposed its forms. r²SCAN relaxed the best in a periodic bicrystal, whose boundaries are about 12 Å apart, and this is the lowest that ended soundly, or the simplest that ties with it. It was then set between two perfect crystals at r²SCAN's lattice, which were held at the offset of that bicrystal's grains, and r²SCAN relaxed the 19 Å between them again, in a slab with about 7 Å or more of each. At 1.15 guests per nm², a learned potential proposed the guest's sites, r²SCAN relaxed 7 of them, and the lowest sound one was taken. Each denser cell starts from that site in a smaller repeat, with no new search, so it needn't be the lowest form at its coverage, and whether it would form wasn't calculated. Every cell was relaxed as a bicrystal with guests at one of its two boundaries, whose grains could part and slide, and then between perfect crystals as the clean one was. The guests are an ordered array, and not a random one. The dilute guest had no moment over 0.1 μB, so no cell has spin.", "tests": "On 15 ordered grain boundaries in 11 conductors, 25 Å of each crystal in the slab changed the resistance by at most 0.5%. Relaxing a region about 10 Å thicker around each of those boundaries changed its resistance by at most 2%. As a second code, SIESTA with TBtrans repeated 200 of our smaller ordered boundaries in PBEsol, on the same structures and by the same formula. Of those, 95 had a guest, and 183 were drawn at random. It gave no result on 2 more. Our DFT code's whole resistance differed from SIESTA's by a median 1.3%, and by at most 20%. In seven null tests, in which the guest was the host's own atom in a shaken supercell, the resistance came within 1.5% of the clean boundary's, and our margin for a real change is twice that. Without the refined run, what the guests add in the main method moved by a median 0.2% of the clean boundary's resistance, and by at most 3%, in 51 cells of 19 cases. A null test at copper's coherent twin was then 3.6% off, so without that run the margin is 7% at a boundary that reflects under a tenth.", "lab_check": "We found no usable measurement of what a known amount of an impurity adds to a boundary's resistance. On elemental metals' clean boundaries this method missed its lab check, as in earlier studies, since real polycrystals resisted up to several times as much.", "the_dilute_site": {"about": "In r²SCAN, PBEsol and RPBE, on r²SCAN's structures, scaled to each method's lattice, at a fixed length and at 0 K. A negative energy favours the boundary over the guest's lowest site in the bulk. In 20 tests, twice the area moved such an energy by about 0.04 eV on average (3 to 6% of the mean size), and by 0.2 eV at most. The lab check above isn't of these energies.", "sort": "an added atom", "distance_from_the_boundary's_plane_A": 0.99, "segregation_energy_eV": {"r²SCAN": -1.09, "PBEsol": -1.09, "RPBE": -0.95}}, "by_coverage": [{"guests_per_nm2": 1.15, "guests'_spacing_along_their_rows_and_between_those_A": [9.7, 9.0], "doubts": ["Some of these results are doubtful; see the notes after them."], "results": {"r²SCAN": {"specific_resistance_fOhm_m2": 0.436, "conductance_per_fOhm_m2": 1.139, "perfect_crystal's_ballistic_conductance_per_fOhm_m2": 2.26, "percent_of_channels_reflected": 49.6, "program's_estimate_of_the_k_sum's_error_in_the_conductance_percent": 0.8}, "PBEsol": {"specific_resistance_fOhm_m2": 0.439, "conductance_per_fOhm_m2": 1.131, "perfect_crystal's_ballistic_conductance_per_fOhm_m2": 2.25, "percent_of_channels_reflected": 49.7, "program's_estimate_of_the_k_sum's_error_in_the_conductance_percent": 0.8}, "LAK": {"specific_resistance_fOhm_m2": 0.429, "conductance_per_fOhm_m2": 1.152, "perfect_crystal's_ballistic_conductance_per_fOhm_m2": 2.27, "percent_of_channels_reflected": 49.4, "program's_estimate_of_the_k_sum's_error_in_the_conductance_percent": 0.9}}, "clean_boundary's_specific_resistance_fOhm_m2": {"r²SCAN": 0.404, "PBEsol": 0.407, "LAK": 0.397}, "added_resistance_fOhm_m2": {"r²SCAN": 0.031, "PBEsol": 0.032, "LAK": 0.032}, "added_as_percent_of_the_clean": {"r²SCAN": 8, "PBEsol": 8, "LAK": 8}, "agreement": "All 3 methods with a value have it raise the resistance, by 8%.", "in_r²SCAN": {"guest's_neighbours_within_1.25_times_its_shortest_bonds_A": {"Rh": [1.99, 1.99, 1.99, 2.0, 2.05]}, "widening_over_the_clean_boundary_A": 0.05, "grains'_slide_from_the_start_A": 0.05, "largest_change_in_a_distance_under_3.5_A_from_the_start_A": 0.04, "guest's_Bader_charge_e": -0.84}, "notes_on_the_results": {"doubts": ["In r²SCAN and PBEsol and LAK this cell or the clean one lacks the second, refined self-consistent run, so their difference is less sure."]}}, {"guests_per_nm2": 2.31, "guests'_spacing_along_their_rows_and_between_those_A": [5.4, 8.1], "doubts": ["Some of these results are doubtful; see the notes after them."], "results": {"r²SCAN": {"specific_resistance_fOhm_m2": 0.47, "conductance_per_fOhm_m2": 1.095, "perfect_crystal's_ballistic_conductance_per_fOhm_m2": 2.25, "percent_of_channels_reflected": 51.4, "program's_estimate_of_the_k_sum's_error_in_the_conductance_percent": 0.8}, "PBEsol": {"specific_resistance_fOhm_m2": 0.474, "conductance_per_fOhm_m2": 1.087, "perfect_crystal's_ballistic_conductance_per_fOhm_m2": 2.24, "percent_of_channels_reflected": 51.5, "program's_estimate_of_the_k_sum's_error_in_the_conductance_percent": 0.8}, "LAK": {"specific_resistance_fOhm_m2": 0.464, "conductance_per_fOhm_m2": 1.107, "perfect_crystal's_ballistic_conductance_per_fOhm_m2": 2.27, "percent_of_channels_reflected": 51.3, "program's_estimate_of_the_k_sum's_error_in_the_conductance_percent": 0.7}}, "clean_boundary's_specific_resistance_fOhm_m2": {"r²SCAN": 0.404, "PBEsol": 0.407, "LAK": 0.397}, "added_resistance_fOhm_m2": {"r²SCAN": 0.066, "PBEsol": 0.067, "LAK": 0.067}, "added_as_percent_of_the_clean": {"r²SCAN": 16, "PBEsol": 16, "LAK": 17}, "agreement": "All 3 methods with a value have it raise the resistance, by 16% to 17%.", "in_r²SCAN": {"guest's_neighbours_within_1.25_times_its_shortest_bonds_A": {"Rh": [1.99, 1.99, 1.99, 2.01, 2.04]}, "widening_over_the_clean_boundary_A": 0.1, "grains'_slide_from_the_start_A": 0.09, "largest_change_in_a_distance_under_3.5_A_from_the_start_A": 0.23, "guest's_Bader_charge_e": -0.83}, "notes_on_the_results": {"doubts": ["In r²SCAN and PBEsol and LAK this cell or the clean one lacks the second, refined self-consistent run, so their difference is less sure."]}}, {"guests_per_nm2": 4.62, "guests'_spacing_along_their_rows_and_between_those_A": [2.7, 8.1], "doubts": ["Some of these results are doubtful; see the notes after them."], "results": {"r²SCAN": {"specific_resistance_fOhm_m2": 0.546, "conductance_per_fOhm_m2": 1.012, "perfect_crystal's_ballistic_conductance_per_fOhm_m2": 2.26, "percent_of_channels_reflected": 55.2, "program's_estimate_of_the_k_sum's_error_in_the_conductance_percent": 0.9}, "PBEsol": {"specific_resistance_fOhm_m2": 0.552, "conductance_per_fOhm_m2": 1.003, "perfect_crystal's_ballistic_conductance_per_fOhm_m2": 2.24, "percent_of_channels_reflected": 55.3, "program's_estimate_of_the_k_sum's_error_in_the_conductance_percent": 0.8}, "LAK": {"specific_resistance_fOhm_m2": 0.539, "conductance_per_fOhm_m2": 1.022, "perfect_crystal's_ballistic_conductance_per_fOhm_m2": 2.27, "percent_of_channels_reflected": 55.1, "program's_estimate_of_the_k_sum's_error_in_the_conductance_percent": 0.9}}, "clean_boundary's_specific_resistance_fOhm_m2": {"r²SCAN": 0.404, "PBEsol": 0.407, "LAK": 0.397}, "added_resistance_fOhm_m2": {"r²SCAN": 0.141, "PBEsol": 0.144, "LAK": 0.142}, "added_as_percent_of_the_clean": {"r²SCAN": 35, "PBEsol": 35, "LAK": 36}, "agreement": "All 3 methods with a value have it raise the resistance, by 35% to 36%.", "in_r²SCAN": {"guest's_neighbours_within_1.25_times_its_shortest_bonds_A": {"Rh": [2.01, 2.01, 2.01, 2.02, 2.03]}, "widening_over_the_clean_boundary_A": 0.2, "grains'_slide_from_the_start_A": 0.21, "largest_change_in_a_distance_under_3.5_A_from_the_start_A": 0.39, "guest's_Bader_charge_e": -0.82}, "notes_on_the_results": {"doubts": ["In r²SCAN and PBEsol and LAK this cell or the clean one lacks the second, refined self-consistent run, so their difference is less sure."]}}], "the_boundary": {"about": "In r²SCAN, for the clean boundary in the periodic bicrystal. A bond joins atoms within 3.24 Å. An atom is disturbed if its neighbours lie, as a root mean square, over a tenth of the shortest bond from their places in either grain.", "lattice_constants_A": [3.801, 3.801, 3.801], "energy_J_m2": 1.179, "excess_volume_A3_per_A2": 0.27, "repeat's_area_A2": 21.7, "the_boundary's_plane_is": "a glide plane", "disturbed_atoms_per_nm2": 36.9, "net_bonds_missing_per_nm2": 27.7, "shortest_distances_A": {"bicrystal": {"Rh–Rh": 2.49}, "bulk": {"Rh–Rh": 2.69}}}, "structure_at_4.62_guests_per_nm2": {"guest's_place_among_the_atoms_between_counted_from_0": 14, "repeat_in_the_plane_A": [[2.6874, 0.0, 0.0], [0.0, 8.0623, 0.0]], "lower_crystal": {"fills_the_heights_below_A": 2.662, "vectors_A": [[-2.6874, 0.0, 0.0], [0.0, -8.0623, 0.0], [1.3437, 2.2395, 0.6334]], "atoms_A": [["Rh", 2.014, 6.054, 6.146]]}, "atoms_between_A": [["Rh", 0.67, 2.917, 2.979], ["Rh", 2.014, 5.159, 3.611], ["Rh", 0.67, 7.389, 4.25], ["Rh", 2.014, 1.572, 4.875], ["Rh", 0.67, 3.817, 5.505], ["Rh", 2.014, 6.054, 6.158], ["Rh", 0.67, 0.247, 6.768], ["Rh", 2.014, 2.492, 7.414], ["Rh", 0.67, 4.723, 8.042], ["Rh", 2.014, 6.943, 8.662], ["Rh", 0.67, 1.118, 9.269], ["Rh", 2.014, 3.367, 10.046], ["Rh", 0.67, 5.669, 10.693], ["Rh", 2.014, 7.904, 11.144], ["N", 0.67, 3.803, 11.473], ["Rh", 0.67, 1.864, 12.007], ["Rh", 2.014, 6.297, 13.023], ["Rh", 0.67, 4.047, 13.492], ["Rh", 2.014, 1.753, 14.254], ["Rh", 0.67, 7.606, 14.85], ["Rh", 2.014, 5.365, 15.484], ["Rh", 0.67, 3.14, 16.106], ["Rh", 2.014, 0.897, 16.748], ["Rh", 0.67, 6.708, 17.382], ["Rh", 2.014, 4.46, 18.016], ["Rh", 0.67, 2.229, 18.658], ["Rh", 2.014, -0.012, 19.284], ["Rh", 0.67, 5.814, 19.906], ["Rh", 2.014, 3.575, 20.55], ["Rh", 0.67, 1.333, 21.175], ["Rh", 2.014, 7.152, 21.82]], "upper_crystal": {"fills_the_heights_above_A": 22.131, "vectors_A": [[2.6874, 0.0, 0.0], [0.0, 8.0623, 0.0], [-1.3437, -2.2395, 0.6334]], "atoms_A": [["Rh", 0.67, 2.232, 18.647]]}}, "run_times": ["r²SCAN relaxation between two leads, in our DFT code (52 atoms): 14 s on one H200.", "r²SCAN relaxation of a bicrystal and its third vector, in our DFT code, 4 runs (76 to 153 atoms): 25 to 820 s each on 32 vCPUs (AMD EPYC, Intel Xeon).", "r²SCAN relaxation between two leads, in our DFT code, 3 runs (53 to 209 atoms): 154 to 348 s each on 32 vCPUs (AMD EPYC, AMD EPYC 9755, Intel Xeon).", "r²SCAN transmission in our DFT code (313 atoms): 407 s on one H100.", "PBEsol transmission in our DFT code, 2 runs (79 to 313 atoms): 74 to 365 s each on one H100.", "LAK transmission in our DFT code, 2 runs (79 to 313 atoms): 73 to 444 s each on one H100.", "r²SCAN transmission in our DFT code, 3 runs (78 to 157 atoms): 613 to 3,023 s each on 32 vCPUs (AMD EPYC, AMD EPYC 9755, Intel Xeon).", "PBEsol transmission in our DFT code, 2 runs (78 to 157 atoms): 598 to 3,859 s each on 32 vCPUs (AMD EPYC 9755).", "LAK transmission in our DFT code, 2 runs (78 to 157 atoms): 751 to 2,933 s each on 32 vCPUs (Intel Xeon).", "r²SCAN relaxation of a bicrystal and its third vector, in our DFT code, 2 runs (38 to 39 atoms): 33 to 263 s each on 16 vCPUs (Intel Xeon, Intel Xeon Platinum 8175M)."]}